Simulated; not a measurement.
{"formula": "C6H16N4O6", "space_group": "P2_1/c", "property": "effective masses", "method": {"name": "r²SCAN+rVV10 without spin–orbit coupling or phonons, as the bare bands' conductivity masses, averaged over each edge's carriers at 300 K", "program": "The DFT code and BoltzTraP2 26.3.1"}, "notes": ["A carrier's mass is the harmonic mean over directions.", "The distance to the next band is the least at one k-point, among the states within 0.1 eV of the edge.", "A density-of-states mass gives the effective density of states at 300 K, and can lie under the conductivity mass where a band isn't parabolic.", "Values are capped at 50 mₑ. A heavier mass is only rough, and the interpolation's noise can make it far too light.", "Coordinates of k are in the reciprocal axes of the conventional cell.", "The remaining notes are on the crystal's structure and ground state.", "In a crystal of molecules, the gap in r²SCAN+rVV10 was typically 35 to 45% narrower than by G₀W₀ in our tests."], "structure": {"cell": {"a": 6.938, "b": 9.831, "c": 8.209, "beta": 117.59}, "sites": [["C", "4e", 0.145, 0.1177, 0.0353], ["C", "4e", 0.219, 0.5115, 0.6486], ["C", "4e", 0.3307, 0.1853, 0.018], ["H", "4e", 0.0311, 0.0224, 0.7807], ["H", "4e", 0.0889, 0.6742, 0.7236], ["H", "4e", 0.071, 0.188, 0.0932], ["H", "4e", 0.2924, 0.5823, 0.591], ["H", "4e", 0.2723, 0.2271, 0.4269], ["H", "4e", 0.3367, 0.4881, 0.7901], ["H", "4e", 0.4088, 0.1143, 0.9648], ["H", "4e", 0.45, 0.2228, 0.1518], ["O", "4e", 0.1373, 0.6349, 0.2336], ["O", "4e", 0.2358, 0.0333, 0.618], ["O", "4e", 0.2614, 0.674, 0.0386], ["N", "4e", 0.0328, 0.5837, 0.6528], ["N", "4e", 0.2119, 0.5911, 0.1279]], "relaxed_in": "r²SCAN+rVV10", "starting_structure": "a measured one from the Crystallography Open Database"}, "values": {"electron_mass_mₑ": 28, "electron_masses_by_direction_mₑ": {"at 8° from the normal to the ab plane": 20, "along b": 29, "at 8° from a": 44}, "electron_density_of_states_mass_mₑ": 20, "effective_density_of_conduction_states_at_300_K_per_cm3": 2.2e+21, "conduction_bottom_at": "near k = (0.5, 0.29, 0)", "distance_to_the_next_conduction_band_eV": 0.0, "hole_mass_mₑ": "over 50", "hole_masses_by_direction_mₑ": {"along b": 25, "at 19° from c": "over 50", "at 19° from the normal to the bc plane": "over 50"}, "hole_density_of_states_mass_mₑ": 31, "effective_density_of_valence_states_at_300_K_per_cm3": 4.4e+21, "valence_top_at": "near k = (0, 0.21, 0)", "distance_to_the_next_valence_band_eV": 0.0}, "ground_state": {"method": "r²SCAN+rVV10", "program": "dft", "energy_above_hull_meV_per_atom": 377, "magnetic_order": "none"}, "notes_on_the_results": {"notes": ["The valence band comes within 0.02 eV of its top at a point near k = (0.5, 0.29, 0) too.", "Holes, whose edge lies at a point near k = (0, 0.21, 0): 24.6 mₑ along b, 100 at 19° from c and 380 at 19° from the normal to the bc plane, with a harmonic mean of 57. Their band comes within 0.02 eV of that edge at a point near k = (0.5, 0.29, 0), where the gap counts as direct. Their density-of-states mass, with all bands and valleys, is 31.2 mₑ. At the edge's own wavevector, the next band lies 0.05 eV lower. Among the states within 0.1 eV of the edge, that vertical distance falls to zero.", "The remaining notes are on the crystal's structure and ground state.", "Its volume ends 6% smaller than in the measured structure from which it began. The calculation leaves out thermal and zero-point expansion."], "on_the_method": {"known_error": "We have no test on crystals of molecules or on bands as narrow as its electrons' and holes', whose masses depend strongly on the functional, and whose real carriers often hop as small polarons."}}, "run_times": {"this_property": ["r²SCAN+rVV10 single point with band energies, 6 runs (64 atoms, 20 k-points): from 10 s (bands at 2 k-points) to 87 s (bands at 320 k-points) on 16 vCPUs (Intel Xeon), summing to 4.6 min.", "BoltzTraP2, band interpolation and Boltzmann transport (64 atoms, 8 bands, 188 irreducible k-points): 4 s on 4 vCPUs (Intel Xeon).", "Together these used 74 vCPU-minutes."]}}